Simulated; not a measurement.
{"formula": "ZrSb4O12", "space_group": "I4/mmm", "property": "effective masses", "method": {"name": "r²SCAN without spin–orbit coupling or phonons, as the bare bands' conductivity masses, averaged over each edge's carriers at 300 K", "program": "The DFT code and BoltzTraP2 26.3.1", "known_error": "We have no test on bands as narrow as its holes', whose masses depend strongly on the functional, and whose real carriers often hop as small polarons, while in our tests the electrons' masses of 12 semiconductors were 8% off HSE06's."}, "notes": ["A carrier's mass is the harmonic mean over directions.", "The distance to the next band is the least at one k-point, among the states within 0.1 eV of the edge.", "Coordinates of k are in the reciprocal axes of the conventional cell.", "The remaining notes are on the crystal's structure and ground state.", "The gap in r²SCAN is typically 20 to 30% too narrow, by our tests."], "structure": {"cell": {"a": 7.705, "c": 7.358}, "sites": [["Zr", "2a", 0, 0, 0], ["Sb", "8f", 0.25, 0.25, 0.25], ["O", "8h", 0.3035, 0.3035, 0], ["O", "16n", 0, 0.2344, 0.1803]], "relaxed_in": "r²SCAN", "starting_structure": "a calculated one from the Alexandria database"}, "values": {"electron_mass_mₑ": 0.42, "electron_masses_by_direction_mₑ": {"in the ab plane": 0.47, "along c": 0.34}, "electron_density_of_states_mass_mₑ": 0.41, "effective_density_of_conduction_states_at_300_K_per_cm3": 6.6e+18, "conduction_bottom_at": "Γ", "distance_to_the_next_conduction_band_eV": 0.67, "hole_mass_mₑ": 5.2, "hole_masses_by_direction_mₑ": {"in the ab plane": 5.7, "along c": 4.4}, "hole_density_of_states_mass_mₑ": 10, "effective_density_of_valence_states_at_300_K_per_cm3": 8.3e+20, "valence_top_at": "near k = (0, 0, 0.33)", "distance_to_the_next_valence_band_eV": 0.09}, "ground_state": {"method": "r²SCAN", "program": "dft", "energy_above_hull_meV_per_atom": 74, "magnetic_order": "none"}, "run_times": {"this_property": ["r²SCAN single point with band energies, 3 runs (17 atoms, 45 k-points): from 6 s (bands at 1 k-point) to 15 s (bands at 39 k-points) on 4 vCPUs (AMD EPYC), summing to 35 s.", "r²SCAN single point with band energies, 4 runs (17 atoms, 45 k-points): from 12 s (bands at 173 k-points) to 20 s (bands at 320 k-points) on 16 vCPUs (AMD EPYC), summing to 62 s.", "BoltzTraP2, band interpolation and Boltzmann transport (17 atoms, 7 bands, 407 irreducible k-points): 15 s on 4 vCPUs (AMD EPYC).", "Together these used 20 vCPU-minutes."]}}